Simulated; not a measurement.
{"formula": "C20H12FeN8Pd", "space_group": "P-1", "property": "Seebeck coefficient against doping and temperature", "of": {"carriers": "electrons"}, "method": {"name": "Boltzmann equation at a constant relaxation time, on r²SCAN's bands with spin–orbit coupling and without rVV10", "program": "The DFT code and BoltzTraP2 26.3.1", "known_error": "In our only tests with gaps over 1 eV in r²SCAN, on three oxides and TiCoSb, whose gaps reach 2.2 eV, it fell short of all 14 measured coefficients, typically by a third. Our checks add no k-points between the lines that a note describes, so a value can occasionally be off by several times what they show, above all where many bands cross near an edge, as in a supercell."}, "notes": ["Each mass is that of one parabolic band with as many electrons and the same conductivity or Seebeck coefficient.", "The values without an axis are for grains of all orientations side by side. In so low a symmetry the axes are the conductivity's principal ones, which are found anew at each doping and temperature.", "While one sign of carrier conducts, the coefficient depends on how the relaxation time changes with energy, and not on its length. The second set of values has scattering in proportion to the density of states, which in doped crystals missed measurements by more, nearly always falling short, and sometimes had the wrong sign.", "The highest power factor is sought among the dopings of 10¹⁷ to 10²¹ per cm³ that give the coefficient the carriers' own sign, and leave the Fermi level within 0.5 eV of the gap.", "Doping only moves the Fermi level in the static crystal's bands, which is crude at 10²¹ per cm³. Phonon drag and polarons are left out, and whether the crystal can be so doped or so heated isn't calculated.", "The remaining notes are on the crystal's structure and ground state.", "The gap in r²SCAN+rVV10 is typically 20 to 30% too narrow, by our tests."], "caution": "Some of these results are doubtful; see the notes after them.", "structure": {"cell": {"a": 7.04, "b": 7.081, "c": 9.925, "alpha": 72.32, "beta": 74.01, "gamma": 89.84}, "sites": [["Fe", "1a", 0, 0, 0], ["Pd", "1e", 0.5, 0.5, 0], ["C", "2i", 0.0746, 0.6148, 0.7114], ["C", "2i", 0.0611, 0.2381, 0.4896], ["C", "2i", 0.086, 0.3198, 0.3375], ["C", "2i", 0.1284, 0.7802, 0.4085], ["C", "2i", 0.1398, 0.8604, 0.258], ["C", "2i", 0.2171, 0.172, 0.5513], ["C", "2i", 0.2635, 0.6322, 0.6097], ["C", "2i", 0.2926, 0.7155, 0.4601], ["C", "2i", 0.3072, 0.7011, 0.9725], ["C", "2i", 0.3213, 0.3073, 0.9737], ["N", "2i", 0.0172, 0.0917, 0.7893], ["N", "2i", 0.1892, 0.8155, 0.9712], ["N", "2i", 0.1995, 0.1064, 0.6927], ["N", "2i", 0.2049, 0.1936, 0.9716], ["H", "2i", 0.0568, 0.5495, 0.8285], ["H", "2i", 0.232, 0.3323, 0.2598], ["H", "2i", 0.2808, 0.8824, 0.1738], ["H", "2i", 0.3655, 0.1752, 0.4794], ["H", "2i", 0.3865, 0.5778, 0.6524], ["H", "2i", 0.4381, 0.7327, 0.3809]], "relaxed_in": "r²SCAN+rVV10", "starting_structure": "a measured one from the Crystallography Open Database"}, "values": {"net_doping_per_cm3": [1e+18, 1e+19, 1e+20, 1e+21], "seebeck_coefficient_microvolt_per_K": {"300 K": [-744, -545, -345, -131], "600 K": [-739, -541, -340, -124], "900 K": [-716, -551, -352, -142]}, "seebeck_coefficient_with_scattering_by_density_of_states_microvolt_per_K": {"300 K": [-767, -568, -369, -156], "600 K": [-754, -555, -355, -139], "900 K": [-706, -567, -369, -161]}, "seebeck_coefficient_by_axis_microvolt_per_K": {"best conducting": {"300 K": [-737, -539, -339, -125], "600 K": [-735, -537, -337, -120], "900 K": [-715, -542, -342, -130]}, "second": {"300 K": [-767, -568, -368, -150], "600 K": [-751, -552, -352, -135], "900 K": [-756, -573, -374, -169]}, "third": {"300 K": [-721, -522, -322, -108], "600 K": [-726, -528, -328, -111], "900 K": [-509, -536, -340, -129]}}, "conductivity_over_relaxation_time_1e18_per_ohm_m_s": {"300 K": [0.00091, 0.0091, 0.09, 0.79], "600 K": [0.00057, 0.0057, 0.056, 0.48], "900 K": [0.00043, 0.0042, 0.041, 0.35]}, "conductivity_over_relaxation_time_by_axis_1e18_per_ohm_m_s": {"best conducting": {"300 K": [0.0019, 0.019, 0.19, 1.6], "600 K": [0.0011, 0.011, 0.11, 0.94], "900 K": [0.00083, 0.0081, 0.08, 0.67]}, "second": {"300 K": [0.00067, 0.0067, 0.067, 0.65], "600 K": [0.00048, 0.0048, 0.047, 0.42], "900 K": [0.00038, 0.0038, 0.037, 0.33]}, "third": {"300 K": [0.00017, 0.0017, 0.016, 0.13], "600 K": [9.2e-05, 0.00092, 0.009, 0.072], "900 K": [7.2e-05, 0.00064, 0.0063, 0.051]}}, "undoped_seebeck_coefficient_microvolt_per_K": {"900 K": 747}, "undoped_seebeck_coefficient_with_scattering_by_density_of_states_microvolt_per_K": {"900 K": 837}, "undoped_seebeck_coefficient_by_axis_microvolt_per_K": {"best conducting": {"900 K": 717}, "second": {"900 K": 923}, "third": {"900 K": 177}}, "undoped_conductivity_over_relaxation_time_1e18_per_ohm_m_s": {"900 K": 0.00016}, "undoped_conductivity_over_relaxation_time_by_axis_1e18_per_ohm_m_s": {"best conducting": {"900 K": 0.00025}, "second": {"900 K": 0.00018}, "third": {"900 K": 4.1e-05}}, "undoped_carriers_of_each_sign_per_cm3": {"900 K": 5.4e+16}, "fermi_level_above_the_conduction_band_bottom_eV": {"300 K": [-0.19, -0.13, -0.07, 0.0], "600 K": [-0.41, -0.29, -0.17, -0.03], "900 K": [-0.62, -0.44, -0.26, -0.07]}, "conductivity_mass_in_electron_masses": {"300 K": [31, 31, 31, 35], "600 K": [50, 50, 50, 59], "900 K": [67, 67, 68, 81]}, "seebeck_mass_in_electron_masses": {"300 K": [6.9, 6.9, 6.8, 5.0], "600 K": [3.4, 3.3, 3.3, 2.4], "900 K": [2.4, 2.4, 2.4, 1.9]}, "highest_power_factor_over_relaxation_time_1e10_W_per_m_K2_s": {"300 K": 1.7, "600 K": 0.99, "900 K": 0.83}, "doping_at_that_power_factor_per_cm3": {"300 K": 5e+20, "600 K": 4e+20, "900 K": 5e+20}, "seebeck_coefficient_at_that_power_factor_microvolt_per_K": {"300 K": -200, "600 K": -205, "900 K": -204}, "gap_of_these_bands_eV": 1.67}, "ground_state": {"method": "r²SCAN+rVV10", "program": "dft", "energy_above_hull_meV_per_atom": 264, "magnetic_order": "none"}, "notes_on_the_results": {"notes": ["The undoped crystal's own electrons and holes change the coefficient by 10 μV/K or more up to 10¹⁸ per cm³ at 900 K, and the second set's often at heavier doping and lower temperature too. Those values hang on the gap, and on giving electrons and holes the same relaxation time. r²SCAN usually makes a gap too narrow.", "The electrons are so heavy that they may hop rather than move in bands, which the calculation assumes.", "The bands have a gap of 1.67 eV, against a gap of 1.68 eV without spin–orbit coupling.", "Within 0.3 eV of their bottom, the conduction bands have minima at the zone-boundary point k = (0, 0, 0.5) (one valley). Here k is in the reciprocal axes of the conventional cell. Valleys with a barrier of under 15 meV between them count as one. Where two bands cross, the interpolation can make the crossing look like a valley.", "The sums count the calculated bands' states within 1.2 eV of the band edges, with BoltzTraP2's limit on the Fermi function's argument (fd._FD_XMAX) set to 60. For the second set, our script finds the mean squared velocity at each energy in bins of 0.005 meV, on up to eight randomly shifted k-meshes.", "BoltzTraP2 interpolated the bands from 290 k-points that symmetry leaves distinct, and misses further points near the edges by about 1 meV. The crystal's lattice planes lie up to 9.1 Å apart, so each k-point near a band edge was put on a line of 16 across the zone, at right angles to those planes. As a check, the sums were repeated with lines of half as many, and with a Fourier series that is smoother from one line to the next, each time with other random shifts. That changes the given tables of Seebeck coefficients and conductivities by 5% or less, with a coefficient's size taken as at least 86 μV/K and at most 500.", "The undoped values hang on the gap, and the coefficient above all on the assumption that electrons and holes have the same relaxation time. At 900 K they hold only for a perfect crystal, since a real one's defects can outnumber so few carriers. At 300 and 600 K so few carriers cross the gap that they aren't given."]}, "run_times": {"this_property": ["r²SCAN single point, 2 runs (42 atoms): 8 s (30 k-points) and 22 s (120 k-points) on 16 vCPUs (AMD EPYC).", "r²SCAN single point with band energies, 3 runs (42 atoms, 30 k-points): from 10 s (bands at 15 k-points) to 23 s (bands at 106 k-points) on 16 vCPUs (AMD EPYC), summing to 47 s.", "r²SCAN+SOC single point with band energies, 2 runs (42 atoms, 30 k-points): 32 s (bands at 63 k-points) and 59 s (bands at 61 k-points) on 16 vCPUs.", "r²SCAN+SOC single point with band energies (42 atoms, 30 k-points, bands at 208 k-points): 4.3 min on 16 vCPUs (Intel Xeon).", "BoltzTraP2, band interpolation and Boltzmann transport, 3 runs (42 atoms, 9 bands): from 7 s (146 irreducible k-points) to 11 s (290 irreducible k-points) on 4 vCPUs (AMD EPYC), summing to 29 s.", "BoltzTraP2, band interpolation and search for valleys (42 atoms, 9 bands, 88 irreducible k-points): 3 s on 4 vCPUs (AMD EPYC).", "Together these used 1.9 vCPU-hours."]}}